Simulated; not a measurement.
{"formula": "HfCoIrIn", "space_group": "F-43m", "property": "magnetic ground state among collinear orders", "method": {"name": "r²SCAN", "program": "dft", "known_error": "On metals of V to Ni other than oxides and halides in our tests, it told rightly whether a magnet has a net moment or is an antiferromagnet in 82 of 96, made strong magnets' net moments 14% too large on average, and gave moments to 13 of 22 that have no magnetic order. Its competing phases and elements may have used any of our builds. Put on one zero, their energies agreed within 0.13 meV per atom in nine of ten, but about one magnetic run in fifty ended in another state."}, "notes": ["The moments are spins alone, and a site's is that within a sphere whose radius is about 0.4 of its atom's shortest bond.", "The values with spin–orbit coupling rest on a further run, with no atom moved and the spins started along c. All the others leave it out.", "Plain r²SCAN's moments in the antiferromagnetic metals that we tested were about right where the measured ones are large, but 1 to 2 μB too high where those are about 2 μB or less. Plain r²SCAN also gives moments, small or large, to many metals that have no magnetic order."], "caution": "Some of these results are doubtful; see the notes after them.", "structure": {"cell": {"a": 6.387}, "sites": [["Hf", "4a", 0, 0, 0], ["Co", "4c", 0.25, 0.25, 0.25], ["Ir", "4d", 0.75, 0.75, 0.75], ["In", "4b", 0.5, 0.5, 0.5]], "relaxed_in": "r²SCAN", "starting_structure": "a calculated one from the Alexandria database"}, "values": {"magnetic_order": "antiferromagnetic", "kind_of_order_is_decided_in_this_method": true, "net_moment_μB_per_formula_unit": 0.0, "site_moments_μB": {"Co": [1.56, -1.56], "Ir": [0.12, -0.12]}, "with_spin_orbit": {"sizes_of_spin_moments_μB": {"Co": 1.57}}, "without_it_on_the_same_k_points": {"sizes_of_spin_moments_μB": {"Co": 1.57}}, "list_of_orders": [{"order": "the ground state's order (spins opposed in 2/3 of the Co–Co pairs at 4.52 Å and none at 6.39 Å)", "energy_meV_per_magnetic_atom": -46}, {"order": "parallel spins", "energy_meV_per_magnetic_atom": 0}, {"order": "spins opposed in 2/3 of the Co–Co pairs at 4.52 Å and 1/3 at 6.39 Å", "energy_meV_per_magnetic_atom": 26}, {"order": "spins opposed in half of the Co–Co pairs at 4.52 Å and all at 6.39 Å", "energy_meV_per_magnetic_atom": 201}]}, "ground_state": {"method": "r²SCAN", "program": "dft", "energy_above_hull_meV_per_atom": 0}, "notes_on_the_results": {"notes": ["By their coarse meshes of k-points, the list's energies can be several meV off.", "Spins are opposed in 2/3 of the Co–Co pairs at 4.52 Å and in none at 6.39 Å. The spins form alternating (100) layers, 3.2 Å apart.", "This is the lowest state found from five collinear starts. The list's distances and energies, per Co, are from rougher runs with fewer k-points, on the structure relaxed from parallel spins. With the full k-points, and relaxed only where that promised a gain, this state lies 49 meV per Co below parallel spins. Relaxing this order promised next to no gain, so its structure is the one to which the parallel start relaxed. The list leaves out the state without moments, which lies at +502."]}}